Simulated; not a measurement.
{"formula": "Pt3P2S8", "space_group": "P-3m1", "property": "infrared spectrum", "method": {"name": "r²SCAN+rVV10, from the harmonic vibrations at Γ and the Born charges, with the response to a field in r²SCAN", "program": "dft", "known_error": "In our tests of r²SCAN on 200 measured infrared and Raman lines of 41 crystals, half of the frequencies were within 1.6% and nine in ten within 7%, soft ones worst, but no intensity was compared with a measurement."}, "notes": ["By symmetry, the optical modes are 4A1g + 5Eg, seen in Raman spectra alone; 5A2u + 7Eu, seen in infrared spectra alone; and 2A1u + A2g, seen in neither.", "Only a few kinds of bond are examined in naming a mode's motion, so it may also stretch others.", "The lines are at their harmonic, transverse frequencies. Stability away from Γ wasn't calculated. Intensities are areas, averaged over directions and for a mole of the formula as it's written. A relative one has the largest as 100, and is null where symmetry forbids the line. Brackets give the direction of the field that is absorbed. Only the main shares of the kinetic energy are given.", "The values leave out spin–orbit coupling.", "The remaining notes are on the crystal's structure and ground state.", "The gap in r²SCAN+rVV10 is typically 20 to 30% too narrow, by our tests.", "With spin–orbit coupling a gap in r²SCAN+rVV10 is usually too narrow, so it needn't be nearer the real one than the gap without."], "values": {"infrared_active_lines": 12, "strongest_line_cm-1": 722, "its_intensity_km_per_mol": 1956, "total_intensity_km_per_mol": 2543, "highest_polar_longitudinal_frequency_cm-1": 758, "lines": [{"frequency_cm-1": 72, "symmetry": "A1u", "relative_intensity": null, "raman_active": false, "kinetic_energy": "Pt 80%, S 20%"}, {"frequency_cm-1": 73, "symmetry": "Eu (⊥ c)", "relative_intensity": 0, "raman_active": false, "kinetic_energy": "S 49%, Pt 47%"}, {"frequency_cm-1": 99, "symmetry": "Eg", "relative_intensity": null, "raman_active": true, "kinetic_energy": "S 88%"}, {"frequency_cm-1": 102, "symmetry": "Eu (⊥ c)", "relative_intensity": 0, "raman_active": false, "kinetic_energy": "Pt 71%, S 29%"}, {"frequency_cm-1": 121, "symmetry": "A2u (∥ c)", "relative_intensity": 0, "raman_active": false, "kinetic_energy": "Pt 89%"}, {"frequency_cm-1": 132, "symmetry": "Eu (⊥ c)", "relative_intensity": 0, "raman_active": false, "kinetic_energy": "Pt 61%, S 39%"}, {"frequency_cm-1": 194, "symmetry": "Eg", "relative_intensity": null, "raman_active": true, "kinetic_energy": "S 73%, P 27%", "motion": "bends PS₄ groups"}, {"frequency_cm-1": 203, "symmetry": "A1g", "relative_intensity": null, "raman_active": true, "kinetic_energy": "S 65%, P 35%", "motion": "shifts PS₄ groups"}, {"frequency_cm-1": 242, "symmetry": "Eu (⊥ c)", "relative_intensity": 4, "raman_active": false, "kinetic_energy": "S 45%, P 37%, Pt 18%", "motion": "bends PS₄ groups"}, {"frequency_cm-1": 244, "symmetry": "A2u (∥ c)", "relative_intensity": 3, "raman_active": false, "kinetic_energy": "S 44%, Pt 29%, P 27%"}, {"frequency_cm-1": 273, "symmetry": "Eu (⊥ c)", "relative_intensity": 4, "raman_active": false, "kinetic_energy": "S 77%, Pt 22%", "motion": "stretches Pt–S"}, {"frequency_cm-1": 274, "symmetry": "A2u (∥ c)", "relative_intensity": 7, "raman_active": false, "kinetic_energy": "S 80%, Pt 17%", "motion": "stretches Pt–S"}, {"frequency_cm-1": 293, "symmetry": "Eg", "relative_intensity": null, "raman_active": true, "kinetic_energy": "S 100%", "motion": "stretches Pt–S"}, {"frequency_cm-1": 301, "symmetry": "A2g", "relative_intensity": null, "raman_active": false, "kinetic_energy": "S 100%", "motion": "turns PS₄ groups"}, {"frequency_cm-1": 316, "symmetry": "Eu (⊥ c)", "relative_intensity": 1, "raman_active": false, "kinetic_energy": "S 84%, Pt 16%", "motion": "stretches Pt–S"}, {"frequency_cm-1": 316, "symmetry": "A1u", "relative_intensity": null, "raman_active": false, "kinetic_energy": "S 80%, Pt 20%", "motion": "turns PS₄ groups"}, {"frequency_cm-1": 331, "symmetry": "A1g", "relative_intensity": null, "raman_active": true, "kinetic_energy": "S 96%", "motion": "stretches Pt–S"}, {"frequency_cm-1": 347, "symmetry": "Eg", "relative_intensity": null, "raman_active": true, "kinetic_energy": "S 98%", "motion": "bends PS₄ groups"}, {"frequency_cm-1": 405, "symmetry": "A2u (∥ c)", "relative_intensity": 0, "raman_active": false, "kinetic_energy": "S 99%", "motion": "stretches P–S symmetrically"}, {"frequency_cm-1": 407, "symmetry": "A1g", "relative_intensity": null, "raman_active": true, "kinetic_energy": "S 99%", "motion": "stretches P–S symmetrically"}, {"frequency_cm-1": 464, "symmetry": "Eg", "relative_intensity": null, "raman_active": true, "kinetic_energy": "P 59%, S 41%", "motion": "stretches P–S antisymmetrically"}, {"frequency_cm-1": 474, "symmetry": "Eu (⊥ c)", "relative_intensity": 9, "raman_active": false, "kinetic_energy": "P 50%, S 49%", "motion": "stretches P–S antisymmetrically"}, {"frequency_cm-1": 722, "symmetry": "A2u (∥ c)", "relative_intensity": 100, "raman_active": false, "kinetic_energy": "P 59%, S 41%", "motion": "stretches P–S antisymmetrically"}, {"frequency_cm-1": 732, "symmetry": "A1g", "relative_intensity": null, "raman_active": true, "kinetic_energy": "P 60%, S 40%", "motion": "stretches P–S antisymmetrically"}]}, "structure": {"cell": {"a": 6.949, "c": 7.352}, "sites": [["Pt", "3e", 0.5, 0, 0], ["P", "2d", "1/3", "2/3", 0.3327], ["S", "2d", "1/3", "2/3", 0.5918], ["S", "6i", 0.1815, 0.8185, 0.1795]], "relaxed_in": "r²SCAN+rVV10", "starting_structure": "a calculated one, made by putting other elements into a structure from the Materials Project or the Crystallography Open Database and relaxing it with the learned potential PET-OMat"}, "ground_state": {"method": "r²SCAN+rVV10", "program": "dft", "energy_above_hull_meV_per_atom": 53, "magnetic_order": "none"}, "notes_on_the_results": {"notes": ["The Born charges, as means over directions and each element's atoms, are −0.15 for Pt, 2.68 for P and −0.61 for S. A line's dipole needn't follow from the mean Born charges, since their principal values run from −0.44 to 0.39 for Pt, from 1.46 to 5.11 for P and from −2.64 to −0.04 for S."]}, "run_times": {"this_property": ["r²SCAN+rVV10 finite-difference Γ-point phonons with their ground state (13 atoms, 4×4×4 k-mesh): 7 s on one H100 GPU.", "r²SCAN DFPT permittivity and Born charges with their ground state (13 atoms, 4×4×4 k-mesh, further k-points of its own for the field's response): 24 s on 4 vCPUs (AMD EPYC 9R45).", "Together these used 96 vCPU-seconds and 7 s of an H100."]}}